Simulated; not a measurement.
{"material": "amorphous Ti₀.₈Hf₀.₂O₂ on monolayer WS₂", "family": "amorphous insulators on monolayer channels", "design": {"channel": "WS2", "host": "Ti", "guest": "Hf", "share": 0.2, "nitrogen": 0}, "what": "one periodic stack of amorphous Ti₀.₈Hf₀.₂O₂ and monolayer WS₂, with two interfaces", "formula": "Hf8Ti32W12H8O84S24", "method": "A stack is periodic, with one perfect trigonal prismatic sheet of 12 formula units between the two faces of a film of the insulator. The film was melted and quenched alone by the learned potential PET-MAD, with every mass set to 25 u, and four hydrogens on each face, which extra anions balance (two H₂O in an oxide). Restraints kept it within 21 Å, the anions apart, and each hydrogen on an anion near its face. That potential, with D3's dispersion, laid the sheet on the film and set the stack's height. Then r²SCAN+rVV10 relaxed its atoms for up to about eight steps at Γ, and r²SCAN at one other k-point lined up the sheet and the film's middle by the potentials at their atoms. The insulator's edges are medians over 6 cells of the glass alone, which PET-MAD quenched and r²SCAN relaxed. They are from PBE0 with 1/ε∞ of exact exchange, in one snapshot of PET-MAD's zero-point and 300 K vibrations. The sheet is cut from the 2H crystal, as r²SCAN+rVV10 relaxes that. Its edges are the free sheet's in HSE06, each moved as spin–orbit coupling moves r²SCAN's. The code is our DFT code, but for the crystal, the spin–orbit shifts and the glass's ε∞, which are VASP's.", "check_against_measurements": {"summary": "This method failed its check, against 20 barriers for holes by photoemission on MoS₂ and WS₂ of one or more layers. A change of insulator was 1.31 eV off (root mean square), where 0.5 was allowed and predicting no change gives 1.28. The values were 1.0 eV off, and the worst, one each of TiO₂ and ZnO, 2.5 eV. Three changes of channel on silica were 0.95 eV off, against 0.57. Six conduction edges by internal photoemission were from 0.4 eV too low to 1.4 eV too high. These figures are from before hydrogen was tethered to the anions in the melt. The channel's gap, which the barrier for electrons subtracts, is unchecked, as are the density, the permittivity and the bonds.", "properties": {}}, "caveats": ["The barriers rest on the dipoles of the film's faces, which the potential and the assumed amount of hydrogen set, and the standard errors leave that out. The potential feels no long-range field, and nothing keeps a film unpolarised. So a stack's barriers are for the film's middle, between faces whose own can differ by 2 eV. An insulator that is grown on a sheet may meet it quite differently, and its screening of the sheet's gap isn't included.", "A stack has a gap if r²SCAN gives it over 0.3 eV at its one k-point. The others are averaged in, and the mean is unsound if they are the majority.", "By our own rule, a cell is partly crystallised if its cations' strongest Bragg peak is over half a perfect crystal's. Glassy ones have 0.15 to 0.4 of it, and some lie between.", "The hybrid's gaps of these glasses can miss those of real films by about 2 eV either way. Silica's is 9.9 eV against a measured 8.9 (Afanas'ev and Stesmans, 2000).", "The quick quench leaves defects in some films, such as molecules of water, or silicon with under four anions."], "this_stack": {"electron_barrier_ev": 0.497, "hole_barrier_ev": 2.218, "r2scan_gap_at_one_k_point_ev": 2.041}, "mean_of_all_stacks": {"electron_barrier_ev": 0.194, "hole_barrier_ev": 2.522, "percent_with_a_gap": 100.0}, "partly_crystallised": false, "strongest_bragg_peak_of_the_cations": 0.202, "closest_pair_across_without_hydrogen": {"atoms": "S–O", "angstrom": 2.88}, "hydrogens_on_no_anion": 0, "quench_ps": 14.4, "structure_from_learned_potential": {"lattice_angstrom": [[10.97, 0.0, 0.0], [-5.485, 9.5, 0.0], [0.0, 0.0, 25.412]], "sites_fractional": [["W", 0.1791, 0.6741, 0.0659], ["S", 0.8459, 0.3416, 0.0043], ["S", 0.8451, 0.3409, 0.1271], ["W", 0.3455, 0.0077, 0.0657], ["S", 0.013, 0.6753, 0.0046], ["S", 0.0132, 0.6754, 0.1276], ["W", 0.1788, 0.1744, 0.0658], ["S", 0.846, 0.8412, 0.0046], ["S", 0.846, 0.8415, 0.1277], ["W", 0.3454, 0.5072, 0.066], ["S", 0.012, 0.1741, 0.0043], ["S", 0.0124, 0.1746, 0.1274], ["W", 0.5122, 0.8402, 0.0659], ["S", 0.1792, 0.5076, 0.0044], ["S", 0.1789, 0.5076, 0.1274], ["W", 0.5128, 0.3421, 0.0651], ["S", 0.1796, 0.0081, 0.0043], ["S", 0.1804, 0.009, 0.1273], ["W", 0.6794, 0.6746, 0.0661], ["S", 0.3452, 0.341, 0.0042], ["S", 0.3464, 0.3405, 0.1271], ["W", 0.8458, 0.0075, 0.066], ["S", 0.5125, 0.6737, 0.0046], ["S", 0.5122, 0.674, 0.1276], ["W", 0.6799, 0.1746, 0.0654], ["S", 0.3458, 0.8411, 0.0044], ["S", 0.3458, 0.8414, 0.127], ["W", 0.8465, 0.5085, 0.066], ["S", 0.5125, 0.1733, 0.0044], ["S", 0.5144, 0.1773, 0.1255], ["W", 0.0129, 0.8419, 0.0661], ["S", 0.6807, 0.5091, 0.0045], ["S", 0.6785, 0.5072, 0.1272], ["W", 0.0124, 0.341, 0.0658], ["S", 0.6789, 0.0071, 0.0044], ["S", 0.6784, 0.0083, 0.1272], ["Ti", 0.0836, 0.0606, 0.3246], ["O", 0.7242, 0.1232, 0.7325], ["O", 0.8462, 0.6054, 0.3556], ["Ti", 0.483, 0.6274, 0.384], ["O", 0.4122, 0.809, 0.7068], ["O", 0.9355, 0.8839, 0.3098], ["O", 0.6281, 0.5398, 0.6248], ["O", 0.1931, 0.0842, 0.2677], ["Ti", 0.5603, 0.6384, 0.7522], ["Ti", 0.5542, 0.2428, 0.4876], ["O", 0.3914, 0.5806, 0.6055], ["Ti", 0.072, 0.8073, 0.7586], ["O", 0.7073, 0.2528, 0.4617], ["O", 0.6032, 0.2998, 0.7219], ["O", 0.9863, 0.1969, 0.5112], ["Ti", 0.2083, 0.7831, 0.3494], ["O", 0.2895, 0.5818, 0.8051], ["Ti", 0.7891, 0.4741, 0.7635], ["O", 0.8914, 0.2957, 0.6513], ["O", 0.3352, 0.7702, 0.3921], ["O", 0.4411, 0.233, 0.4317], ["Hf", 0.9883, 0.9893, 0.6527], ["Ti", 0.5581, 0.9927, 0.5801], ["Ti", 0.4958, 0.3459, 0.8391], ["O", 0.6001, 0.397, 0.5248], ["O", 0.3418, 0.2109, 0.5589], ["O", 0.0806, 0.5753, 0.6063], ["Ti", 0.1785, 0.166, 0.7968], ["O", 0.8594, 0.1304, 0.4163], ["Ti", 0.6822, 0.7655, 0.4759], ["Ti", 0.5362, 0.3598, 0.5937], ["Ti", 0.3144, 0.88, 0.6733], ["Ti", 0.5324, 0.9213, 0.3462], ["O", 0.2695, 0.2613, 0.8601], ["O", 0.6959, 0.5798, 0.7402], ["O", 0.5602, 0.0506, 0.6578], ["O", 0.086, 0.1969, 0.6786], ["O", 0.1399, 0.0462, 0.4931], ["Ti", 0.3805, 0.619, 0.5282], ["O", 0.1235, 0.8131, 0.2717], ["O", 0.6007, 0.6859, 0.5405], ["Hf", 0.637, 0.9223, 0.7018], ["O", 0.4075, 0.0478, 0.2189], ["O", 0.6771, 0.4061, 0.8217], ["O", 0.9387, 0.6484, 0.7864], ["O", 0.4703, 0.8457, 0.5269], ["O", 0.7341, 0.1244, 0.5668], ["O", 0.4898, 0.0974, 0.5381], ["O", 0.1099, 0.788, 0.5269], ["O", 0.3996, 0.1932, 0.7955], ["O", 0.3154, 0.9512, 0.4666], ["Hf", 0.2116, 0.267, 0.5237], ["Ti", 0.1621, 0.3359, 0.3806], ["Hf", 0.9422, 0.2208, 0.727], ["Ti", 0.0153, 0.5213, 0.6679], ["O", 0.2314, 0.7858, 0.784], ["O", 0.6862, 0.6471, 0.2777], ["O", 0.7358, 0.9402, 0.4818], ["O", 0.0339, 0.1972, 0.7913], ["O", 0.2817, 0.2813, 0.7401], ["O", 0.4818, 0.2172, 0.3123], ["Ti", 0.9262, 0.2217, 0.5841], ["O", 0.2356, 0.9885, 0.356], ["O", 0.0176, 0.1953, 0.3266], ["O", 0.0907, 0.7705, 0.4071], ["O", 0.1067, 0.9734, 0.7901], ["O", 0.4902, 0.5136, 0.8168], ["Ti", 0.0326, 0.5829, 0.5306], ["Ti", 0.4433, 0.302, 0.3668], ["Ti", 0.4052, 0.2159, 0.7195], ["O", 0.3836, 0.9084, 0.3068], ["O", 0.3615, 0.4552, 0.5071], ["O", 0.1608, 0.2673, 0.4435], ["Ti", 0.9435, 0.5185, 0.3794], ["Hf", 0.263, 0.3866, 0.6634], ["Ti", 0.7864, 0.6591, 0.6734], ["O", 0.8506, 0.0067, 0.7031], ["O", 0.8778, 0.8234, 0.4935], ["O", 0.9612, 0.818, 0.7016], ["O", 0.2612, 0.2455, 0.3516], ["O", 0.1323, 0.4578, 0.7044], ["Hf", 0.9451, 0.032, 0.4637], ["O", 0.023, 0.3825, 0.3958], ["O", 0.9197, 0.0587, 0.5949], ["O", 0.3015, 0.5113, 0.3688], ["O", 0.5335, 0.4928, 0.3699], ["O", 0.8827, 0.3815, 0.7451], ["O", 0.4787, 0.6957, 0.4533], ["O", 0.7078, 0.743, 0.4027], ["O", 0.5604, 0.9859, 0.4157], ["O", 0.3026, 0.0284, 0.7016], ["Hf", 0.9049, 0.3094, 0.4665], ["O", 0.9553, 0.5174, 0.4559], ["O", 0.813, 0.3437, 0.3522], ["O", 0.1038, 0.948, 0.5982], ["O", 0.3933, 0.5575, 0.7148], ["O", 0.542, 0.7633, 0.333], ["O", 0.3989, 0.3108, 0.655], ["Ti", 0.9464, 0.785, 0.5549], ["Ti", 0.854, 0.1999, 0.3518], ["O", 0.8508, 0.5331, 0.6782], ["O", 0.6985, 0.0586, 0.3193], ["Ti", 0.4232, 0.8619, 0.4564], ["O", 0.1547, 0.3282, 0.5907], ["O", 0.334, 0.8999, 0.6034], ["Ti", 0.2706, 0.6328, 0.7457], ["O", 0.6523, 0.7345, 0.6856], ["O", 0.0301, 0.998, 0.3995], ["Ti", 0.6945, 0.2352, 0.6789], ["O", 0.6, 0.8072, 0.7714], ["O", 0.8798, 0.6023, 0.5564], ["O", 0.5117, 0.3218, 0.9088], ["O", 0.0919, 0.6028, 0.3325], ["O", 0.1426, 0.7157, 0.697], ["O", 0.639, 0.2941, 0.6186], ["O", 0.9444, 0.384, 0.5407], ["O", 0.6058, 0.8706, 0.6196], ["Ti", 0.1666, 0.9507, 0.425], ["Ti", 0.7825, 0.7187, 0.3385], ["Ti", 0.3431, 0.058, 0.2832], ["O", 0.8351, 0.7908, 0.6143], ["Ti", 0.5838, 0.6898, 0.6118], ["O", 0.2189, 0.6103, 0.5117], ["Hf", 0.2678, 0.9931, 0.5465], ["H", 0.042, 0.8278, 0.2757], ["H", 0.0945, 0.7308, 0.2501], ["H", 0.6185, 0.6729, 0.2664], ["H", 0.4698, 0.0104, 0.2152], ["H", 0.607, 0.3625, 0.9215], ["H", 0.4027, 0.5182, 0.8227], ["H", 0.2649, 0.8052, 0.8198], ["H", 0.2304, 0.3004, 0.8842]]}, "structure_after_r2scan": {"lattice_angstrom": [[10.97, 0.0, 0.0], [-5.485, 9.5, 0.0], [0.0, 0.0, 25.412]], "sites_fractional": [["W", 0.2418, 0.6979, 0.0665], ["S", 0.9092, 0.3651, 0.0046], ["S", 0.9088, 0.365, 0.1283], ["W", 0.4085, 0.0315, 0.0662], ["S", 0.0752, 0.6979, 0.0047], ["S", 0.075, 0.6983, 0.1282], ["W", 0.2419, 0.1981, 0.0664], ["S", 0.9083, 0.8646, 0.0045], ["S", 0.9088, 0.8647, 0.1283], ["W", 0.4084, 0.5314, 0.0671], ["S", 0.0753, 0.1983, 0.0047], ["S", 0.0752, 0.1979, 0.1282], ["W", 0.5756, 0.8647, 0.0663], ["S", 0.2422, 0.5314, 0.0049], ["S", 0.2415, 0.5314, 0.1286], ["W", 0.5752, 0.3651, 0.0663], ["S", 0.242, 0.0318, 0.0043], ["S", 0.2415, 0.0313, 0.1276], ["W", 0.742, 0.698, 0.0665], ["S", 0.4079, 0.3659, 0.0053], ["S", 0.4085, 0.364, 0.1286], ["W", 0.9086, 0.0311, 0.0664], ["S", 0.5747, 0.6974, 0.0049], ["S", 0.5759, 0.6986, 0.1284], ["W", 0.7432, 0.1983, 0.0663], ["S", 0.4084, 0.8644, 0.0046], ["S", 0.4093, 0.8649, 0.1278], ["W", 0.9083, 0.5312, 0.0664], ["S", 0.5767, 0.1978, 0.0052], ["S", 0.5769, 0.199, 0.1274], ["W", 0.0752, 0.865, 0.0662], ["S", 0.7418, 0.5314, 0.0045], ["S", 0.7417, 0.5313, 0.1282], ["W", 0.0754, 0.3649, 0.0666], ["S", 0.7423, 0.0312, 0.0046], ["S", 0.7421, 0.0313, 0.1282], ["Ti", 0.0737, 0.0599, 0.3238], ["O", 0.7041, 0.1157, 0.7309], ["O", 0.8315, 0.6002, 0.3572], ["Ti", 0.4676, 0.6218, 0.3836], ["O", 0.3908, 0.7998, 0.7063], ["O", 0.9274, 0.8812, 0.3085], ["O", 0.612, 0.5337, 0.6246], ["O", 0.1831, 0.0845, 0.2672], ["Ti", 0.5413, 0.6292, 0.7525], ["Ti", 0.5316, 0.2346, 0.4889], ["O", 0.3758, 0.5731, 0.6052], ["Ti", 0.0538, 0.7988, 0.7574], ["O", 0.6854, 0.2482, 0.4623], ["O", 0.5862, 0.2919, 0.7205], ["O", 0.9692, 0.1955, 0.51], ["Ti", 0.1927, 0.7806, 0.3474], ["O", 0.2764, 0.5741, 0.8058], ["Ti", 0.7711, 0.465, 0.7629], ["O", 0.8733, 0.2895, 0.6512], ["O", 0.3181, 0.7685, 0.3916], ["O", 0.4098, 0.2135, 0.4342], ["Hf", 0.9687, 0.9837, 0.6512], ["Ti", 0.538, 0.9828, 0.5797], ["Ti", 0.4772, 0.3316, 0.8387], ["O", 0.5777, 0.392, 0.5246], ["O", 0.323, 0.2029, 0.5584], ["O", 0.0627, 0.5668, 0.6068], ["Ti", 0.1596, 0.157, 0.7957], ["O", 0.8445, 0.1292, 0.4161], ["Ti", 0.6663, 0.7626, 0.4752], ["Ti", 0.5172, 0.355, 0.5936], ["Ti", 0.2954, 0.8733, 0.6724], ["Ti", 0.5158, 0.9184, 0.3458], ["O", 0.2542, 0.2581, 0.8577], ["O", 0.6772, 0.5716, 0.7397], ["O", 0.5349, 0.0401, 0.6574], ["O", 0.0658, 0.1908, 0.677], ["O", 0.1202, 0.038, 0.4937], ["Ti", 0.3626, 0.6117, 0.5281], ["O", 0.111, 0.8098, 0.2704], ["O", 0.5825, 0.682, 0.5397], ["Hf", 0.6156, 0.9127, 0.7021], ["O", 0.4129, 0.065, 0.2201], ["O", 0.6587, 0.3947, 0.8206], ["O", 0.9194, 0.6414, 0.7856], ["O", 0.4523, 0.838, 0.5264], ["O", 0.7165, 0.1157, 0.569], ["O", 0.4709, 0.0883, 0.5383], ["O", 0.089, 0.779, 0.5273], ["O", 0.3827, 0.1842, 0.7932], ["O", 0.2939, 0.9397, 0.4675], ["Hf", 0.1935, 0.2609, 0.5231], ["Ti", 0.1454, 0.3315, 0.3813], ["Hf", 0.9224, 0.2128, 0.7263], ["Ti", 0.9968, 0.5145, 0.6686], ["O", 0.2117, 0.7739, 0.784], ["O", 0.6647, 0.6426, 0.2831], ["O", 0.7195, 0.937, 0.481], ["O", 0.014, 0.186, 0.7898], ["O", 0.2615, 0.2715, 0.7388], ["O", 0.4704, 0.2153, 0.316], ["Ti", 0.9098, 0.2158, 0.5835], ["O", 0.2209, 0.987, 0.3549], ["O", 0.0041, 0.1932, 0.3275], ["O", 0.0753, 0.7677, 0.4053], ["O", 0.0902, 0.9648, 0.7893], ["O", 0.4761, 0.5038, 0.8169], ["Ti", 0.0149, 0.5764, 0.5318], ["Ti", 0.4255, 0.2946, 0.3702], ["Ti", 0.3867, 0.2081, 0.7184], ["O", 0.3688, 0.9071, 0.3057], ["O", 0.3428, 0.4486, 0.5059], ["O", 0.1427, 0.2544, 0.4429], ["Ti", 0.9336, 0.5191, 0.3813], ["Hf", 0.2444, 0.3811, 0.6627], ["Ti", 0.7691, 0.6537, 0.6743], ["O", 0.8299, 0.9998, 0.7006], ["O", 0.8592, 0.8178, 0.4935], ["O", 0.9421, 0.8107, 0.7006], ["O", 0.2464, 0.2417, 0.3519], ["O", 0.1155, 0.4518, 0.7049], ["Hf", 0.9301, 0.0284, 0.4634], ["O", 0.0158, 0.3866, 0.3999], ["O", 0.9109, 0.0532, 0.5902], ["O", 0.287, 0.5065, 0.3679], ["O", 0.5167, 0.4836, 0.3775], ["O", 0.8686, 0.3755, 0.746], ["O", 0.4621, 0.6907, 0.4522], ["O", 0.6955, 0.7441, 0.4016], ["O", 0.5439, 0.9842, 0.4153], ["O", 0.2795, 0.0202, 0.7003], ["Hf", 0.8837, 0.3051, 0.4662], ["O", 0.937, 0.5152, 0.458], ["O", 0.8017, 0.3406, 0.3563], ["O", 0.0846, 0.9364, 0.5991], ["O", 0.3764, 0.5501, 0.7146], ["O", 0.5215, 0.7597, 0.3331], ["O", 0.3804, 0.3057, 0.6543], ["Ti", 0.9263, 0.7768, 0.5552], ["Ti", 0.8377, 0.1948, 0.3513], ["O", 0.8318, 0.5244, 0.6782], ["O", 0.6846, 0.0539, 0.3191], ["Ti", 0.4073, 0.8572, 0.4554], ["O", 0.1387, 0.3244, 0.5899], ["O", 0.3139, 0.8887, 0.6024], ["Ti", 0.2533, 0.6245, 0.747], ["O", 0.6337, 0.727, 0.6856], ["O", 0.0133, 0.9917, 0.3992], ["Ti", 0.6739, 0.2247, 0.6767], ["O", 0.5804, 0.799, 0.7713], ["O", 0.8598, 0.5949, 0.5584], ["O", 0.4886, 0.2849, 0.906], ["O", 0.0774, 0.599, 0.3325], ["O", 0.1221, 0.7103, 0.6965], ["O", 0.6184, 0.2853, 0.617], ["O", 0.9229, 0.376, 0.5411], ["O", 0.5854, 0.8621, 0.6199], ["Ti", 0.1529, 0.949, 0.4238], ["Ti", 0.7769, 0.721, 0.3399], ["Ti", 0.3356, 0.0611, 0.2827], ["O", 0.8133, 0.7852, 0.6144], ["Ti", 0.5695, 0.6841, 0.6114], ["O", 0.1995, 0.6023, 0.5127], ["Hf", 0.2473, 0.9844, 0.5464], ["H", 0.0304, 0.8261, 0.2749], ["H", 0.0833, 0.7321, 0.2464], ["H", 0.6106, 0.683, 0.2695], ["H", 0.4607, 0.0141, 0.2112], ["H", 0.5786, 0.2987, 0.9175], ["H", 0.3903, 0.5095, 0.8242], ["H", 0.2396, 0.7914, 0.8205], ["H", 0.2161, 0.2989, 0.8815]]}, "definitions": "The barrier for holes is the channel's valence edge less the insulator's, and that for electrons is the insulator's conduction edge less the channel's. By our own rule, the glass's valence edge passes over one filled level for every 20 anions, which in oxides usually puts it 0.2 to 0.7 eV under the highest, and with nitrogen can put it further. Its conduction edge passes over up to as many empty levels that are spread over fewer than ten atoms.", "run_times": ["r²SCAN and HSE06 on the channel in our DFT code, 2 runs (3 to 12 atoms): 22 to 28 s each on 16 vCPUs (AMD EPYC, Intel Xeon).", "melt, quench and vibrations of the glass with PET-MAD, 6 runs (105 atoms): 1,801 to 2,863 s each on 4 vCPUs (AMD EPYC).", "r²SCAN relaxation of the glass in our DFT code, 6 runs (105 atoms): 238 to 705 s each on 16 vCPUs (AMD EPYC, Intel Xeon).", "levels of the glass in our DFT code, once with HSE06 and twice with dielectric-dependent PBE0, 6 runs (105 atoms): 349 to 1,155 s each on 16 vCPUs (AMD EPYC, Intel Xeon).", "melt and quench of the film with PET-MAD, 16 runs (132 atoms): 1,575 to 3,360 s each on 4 vCPUs (AMD EPYC).", "relaxation of the sheet on the film with PET-MAD and D3, 16 runs (168 atoms): 406 to 713 s each on 4 vCPUs (AMD EPYC).", "r²SCAN+rVV10 relaxation of the stack in our DFT code, 16 runs (168 atoms): 66 to 275 s each on 16 vCPUs (AMD EPYC, Intel Xeon)."]}